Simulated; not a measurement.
{"formula": "Tb2Sn2O7", "space_group": "Fd-3m", "property": "electronic permittivity and Born charges", "method": {"name": "HSE06 perturbation theory, with the ions held, on the structure from r²SCAN", "program": "our DFT code", "known_error": "In our tests of HSE06 on 19 crystals without moments, the electronic permittivity was typically 2% from the measured one, and at worst 35% too low, but no tested crystal had 4f in the core."}, "notes": ["The indices and the reflectance, at normal incidence, hold well below the gap and above the vibrations, and the polarisability is by Clausius and Mossotti's relation.", "Tensors have x along a and y in the plane of a and b, and a Born tensor is that of the atom at its site's listed position, with a row for each direction of the field. An element's sites are numbered in the structure's order.", "The structure's stability wasn't tested in HSE06.", "The values leave out spin–orbit coupling.", "The remaining notes are on the crystal's structure and ground state.", "Tb is calculated as trivalent, with its 4f electrons held in the core, so their moment and levels are left out. Its PAW file is pslibrary's, regenerated with an added f projector that was set by agreement with VASP.", "Tb's filled 4f level can really lie above the anions' bands, and narrow the gap greatly.", "The gap in r²SCAN is usually too narrow, unless a real 4f level lies inside it.", "The ground state's values with spin–orbit coupling are our DFT code's without it, plus the changes that VASP finds in r²SCAN, since our DFT code can't add it with our PAW files that hold 4f electrons in the core."], "values": {"electronic_permittivity": 3.87, "refractive_index": 1.97, "principal_refractive_indices": [1.968, 1.968, 1.968], "birefringence": 0.0, "reflectance_below_the_gap": 0.106, "electronic_polarisability_Å3_per_formula_unit": 16.5, "electronic_permittivity_tensor": [[3.87, 0, 0], [0, 3.87, 0], [0, 0, 3.87]], "born_charges_e": [{"site": "Tb", "mean": 3.94, "tensor": [[3.94, 0.07, 0.07], [0.07, 3.94, 0.07], [0.07, 0.07, 3.94]]}, {"site": "Sn", "mean": 4.16, "tensor": [[4.16, -0.21, -0.21], [-0.21, 4.16, -0.21], [-0.21, -0.21, 4.16]]}, {"site": "O1", "mean": -2.64}, {"site": "O2", "mean": -2.26, "tensor": [[-2.17, 0, 0], [0, -2.3, -0.32], [0, -0.32, -2.3]]}]}, "structure": {"origin_choice": 2, "cell": {"a": 10.417}, "sites": [["Tb", "16c", 0, 0, 0], ["Sn", "16d", 0.5, 0.5, 0.5], ["O", "8a", 0.125, 0.125, 0.125], ["O", "48f", 0.4128, 0.125, 0.125]], "relaxed_in": "r²SCAN", "starting_structure": "a calculated one from the Materials Project"}, "ground_state": {"method": "r²SCAN", "program": "our DFT code", "energy_above_hull_meV_per_atom": 0, "magnetic_order_without_4f_moments": "none"}, "run_times": {"this_property": ["Our DFT code, HSE06 single point (22 atoms, 2×2×2 k-mesh): 24 s on 16 vCPUs (Intel Xeon).", "Our DFT code, HSE06 DFPT permittivity and Born charges with their ground state (22 atoms, 2×2×2 k-mesh, 4×4×4 k-mesh for the field's response in a reduced basis, 2×2×2 k-mesh for the exact exchange in that response): 9.8 min on 16 vCPUs (Intel Xeon).", "Together these used 2.7 vCPU-hours."]}}